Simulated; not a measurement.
{"formula": "SrY2O4", "space_group": "Fd-3m", "property": "lattice thermal conductivity", "of": {"temperature_K": 300}, "method": {"name": "the phonons' Boltzmann equation with three-phonon, four-phonon and isotope scattering, and wave-like tunnelling between branches, on forces from r²SCAN", "program": "The DFT code, phono3py 4.13 and FourPhonon 1.3, with our own scripts for the force constants", "known_error": "In our test of r²SCAN near 300 K on 44 crystals that are bonded in three dimensions, it lay typically 13% above single crystals' measured values and 50% above polycrystals', and one in ten was off by a factor of 2."}, "notes": ["The crystal is taken as perfectly ordered, and any mixing of its elements on one kind of site, as in a solid solution, would usually lower the conductivity, and greatly if their masses differ widely.", "The conductivity is a mean over directions, for the perfect lattice as it is at 0 K, whether or not that survives to this temperature.", "The force constants were fitted to the forces in 44 randomly displaced supercells, with Born charges found by perturbation theory with r²SCAN.", "The strongest bonds set the cubic forces' share, which says little of a loosely held atom.", "The carriers' medians are weighted by the heat that each mode carries, and that of the free path needn't be the product of the other two. These medians follow whichever modes still carry the heat, so more scattering can raise them.", "Branches are counted from the lowest at each wavevector.", "The phonons' mesh has 729 wavevectors, and a listed mode's share of the heat is that of all its equivalent wavevectors together. The modes nearest Γ also stand for the longer waves that the mesh misses, so their shares, and those of the lowest frequencies, depend on the mesh.", "Tunnelling between branches is in the conductivity, and is left out of the shares of the heat and of the medians.", "The grains' walls are taken to scatter every phonon.", "Wavevectors q are in the reciprocal axes of the conventional cell.", "The remaining notes are on the crystal's structure and ground state.", "The gap in r²SCAN is typically 20 to 30% too narrow, by our tests."], "structure": {"origin_choice": 2, "cell": {"a": 9.78}, "sites": [["Sr", "8a", 0.125, 0.125, 0.125], ["Y", "16d", 0.5, 0.5, 0.5], ["O", "32e", 0.2669, 0.2669, 0.2669]], "relaxed_in": "r²SCAN", "starting_structure": "a calculated one from the Open Quantum Materials Database"}, "values": {"conductivity_W_per_m_K": 13, "isotopically_pure_conductivity_W_per_m_K": 13, "conductivity_in_100_nm_grains_W_per_m_K": 6.5, "frequency_below_which_heat_is_carried_in_100_nm_grains_cm-1": {"50%": 75, "90%": 196}, "percent_of_heat_by_the_lowest_three_branches_in_100_nm_grains": 68, "lattice_thermal_diffusivity_mm2_per_s": 6.3, "isochoric_heat_capacity_MJ_per_m3_K": 2.06, "heat_carriers": {"median_free_path_nm": 110, "median_speed_km_per_s": 3.0, "median_lifetime_ps": 30, "percent_of_heat_capacity_that_carries_half_the_heat": 0.8}, "frequency_below_which_heat_is_carried_cm-1": {"50%": 58, "90%": 152}, "percent_of_heat_by_frequency_cm-1": {"0 to 20": 8, "20 to 40": 15, "40 to 60": 29, "60 to 80": 22, "80 to 100": 9, "100 to 120": 3, "120 to 140": 2, "140 to 160": 3, "160 to 180": 2, "180 to 200": 2, "over 200": 5}, "percent_of_heat_by_branch": {"1": 27, "2": 32, "3": 25, "4": 1, "5": 2, "6": 1, "7 to 42": 13}, "modes_that_carry_the_most_heat": [{"branch": 3, "at": "q = (1/9, 1/9, 1/9)", "equivalent_wavevectors": 8, "frequency_cm-1": 42, "speed_km_per_s": 6.3, "lifetime_ps": 66, "percent_of_heat": 7.4}, {"branch": 3, "at": "q = (1/3, 1/9, 1/9)", "equivalent_wavevectors": 24, "frequency_cm-1": 75, "speed_km_per_s": 5.6, "lifetime_ps": 30, "percent_of_heat": 5.5}, {"branch": 1, "at": "q = (1/9, 1/9, 1/9)", "equivalent_wavevectors": 8, "frequency_cm-1": 18, "speed_km_per_s": 2.7, "lifetime_ps": 200, "percent_of_heat": 4.2}, {"branch": 2, "at": "q = (1/9, 1/9, 1/9)", "equivalent_wavevectors": 8, "frequency_cm-1": 18, "speed_km_per_s": 2.7, "lifetime_ps": 200, "percent_of_heat": 4.2}, {"branch": 3, "at": "q = (2/9, 0, 0)", "equivalent_wavevectors": 6, "frequency_cm-1": 43, "speed_km_per_s": 5.7, "lifetime_ps": 63, "percent_of_heat": 4.0}, {"branch": 1, "at": "q = (1/3, 1/9, 1/9)", "equivalent_wavevectors": 24, "frequency_cm-1": 38, "speed_km_per_s": 3.4, "lifetime_ps": 49, "percent_of_heat": 3.4}, {"branch": 3, "at": "q = (2/9, 2/9, 0)", "equivalent_wavevectors": 12, "frequency_cm-1": 65, "speed_km_per_s": 5.7, "lifetime_ps": 30, "percent_of_heat": 3.2}, {"branch": 2, "at": "q = (1/3, 1/9, 1/9)", "equivalent_wavevectors": 24, "frequency_cm-1": 40, "speed_km_per_s": 3.0, "lifetime_ps": 55, "percent_of_heat": 3.0}], "heat_capacity_weighted_anharmonic_linewidth_percent_of_frequency": 1.6, "cubic_forces_at_classical_thermal_displacements_percent_of_harmonic": 15, "four_phonon_percent_of_heat_carrying_phonons_scattering": 3, "tunnelling_percent_of_conductivity": 4}, "measured": ["Measured on SrY2O4 (Pnma): thermal conductivity 7.6 W/(m K) (polycrystal, 99% dense, 300 K, laser flash with DSC heat capacity).", "Measured on SrY2O4 (Pnma): thermal conductivity 7.6 W/(m K) (polycrystal, 300 K, 98.8% dense, laser flash)."], "ground_state": {"method": "r²SCAN", "program": "dft", "energy_above_hull_meV_per_atom": 26, "magnetic_order": "none"}, "notes_on_the_results": {"notes": ["The conductivity would be 3% higher without four-phonon scattering, and 1% lower in the relaxation-time approximation.", "Our own correction for the longest sound waves, which phono3py's mesh samples poorly, gives 13% of the conductivity.", "Tunnelling isn't calculated again for the mean values without four-phonon scattering, with one isotope of each element and in grains, but is held at 0.51 W/(m K).", "By the fitted force constants, the lowest optical mode at Γ is 104 cm⁻¹, with 91% of its kinetic energy on Y; and the lowest mode of the waves that double the cell, at L, is 64 cm⁻¹, moving the atoms mostly across the wavevector, with 61% of its kinetic energy on Y, 20% on O and 19% on Sr.", "A separate calculation of its harmonic spectrum, by frozen waves, found no imaginary mode at its own wavevectors.", "The remaining notes are on the crystal's structure and ground state.", "The crystal lies 26 meV per atom above another structure of this formula, a measured one (COD 2002282) in space group Pnma."]}, "run_times": {"this_property": ["Drawing of randomly displaced supercells: 1 s on 4 vCPUs (Intel Xeon).", "r²SCAN single point, 36 runs: from 13 s (56 atoms, 2 k-points) to 30 s (42 atoms, 9 k-points) on 4 vCPUs (AMD EPYC), summing to 12 min.", "r²SCAN single point, 12 runs (70 atoms): from 8 s (4 k-points) to 22 s (2×2×2 k-mesh) on 16 vCPUs (AMD EPYC), summing to 2.6 min.", "r²SCAN DFPT permittivity and Born charges with their ground state (14 atoms, 4×4×4 k-mesh, further k-points of its own for the field's response): 11 s on 16 vCPUs (AMD EPYC).", "phono3py and FourPhonon, phonon Boltzmann transport with three-phonon scattering and randomly sampled four-phonon processes, after a fit of force constants to given forces (14 atoms, 729 three-phonon q-points): 1.8 min on 16 vCPUs (Intel Xeon).", "Together these used 2.0 vCPU-hours."]}}